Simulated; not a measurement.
{"formula": "CrFe2AlB4", "space_group": "Pmmm", "property": "electric field gradients and quadrupole couplings", "method": {"name": "r²SCAN", "program": "dft", "known_error": "In our tests on 74 crystals, none a known magnet or with a U, 83 quadrupole couplings lay typically 10% from the measured ones, but small ones can be far off, and in four salts with nearly degenerate d orbitals Fe's Mössbauer splittings were mostly 1.6 to 3 times too large."}, "notes": ["The gradients are for atoms at rest. Vzz is the tensor's principal value of largest size. A coupling is the size of eQVzz/h, for the isotope's tabulated quadrupole moment Q (Stone, IAEA, INDC(NDS)-0833, 2021). A site's number counts its element's sites in the structure's order.", "The remaining notes are on the crystal's structure and ground state.", "r²SCAN puts the magnetic metals Cr, Fe and Co too low in energy beside many of their compounds, so one that has been made can seem unstable, most of all where that element is among its competing phases.", "r²SCAN can give a metal moments that are too large, or that the real one lacks, and can choose the wrong order."], "caution": "Some of these results are doubtful; see the notes after them.", "values": {"sites": {"Cr": {"Vzz_1e21_V_per_m2": -1.48, "asymmetry": 0.87, "isotope": "53Cr", "quadrupole_coupling_size_MHz": 5.37, "highest_NQR_line_MHz": 3.0}, "Fe": {"Vzz_1e21_V_per_m2": 1.95, "asymmetry": 0.56}, "Al": {"Vzz_1e21_V_per_m2": -1.19, "asymmetry": 0.61, "Vzz_axis": "along c (towards a neighbouring B)", "isotope": "27Al", "quadrupole_coupling_size_MHz": 4.21, "highest_NQR_line_MHz": 1.19}, "B1": {"Vzz_1e21_V_per_m2": -0.44, "asymmetry": 0.21, "isotope": "11B", "quadrupole_coupling_size_MHz": 0.428, "highest_NQR_line_MHz": 0.215}, "B2": {"Vzz_1e21_V_per_m2": 0.23, "asymmetry": 0.87, "isotope": "11B", "quadrupole_coupling_size_MHz": 0.223, "highest_NQR_line_MHz": 0.125}}}, "structure": {"cell": {"a": 2.895, "b": 2.923, "c": 8.064}, "sites": [["Cr", "1a", 0, 0, 0], ["Fe", "2r", 0, 0.5, 0.3015], ["Al", "1d", 0.5, 0, 0.5], ["B", "2s", 0.5, 0, 0.2215], ["B", "2t", 0.5, 0.5, 0.1079]], "relaxed_in": "r²SCAN", "starting_structure": "a calculated one, made by putting other elements into a structure from the Materials Project or the Crystallography Open Database and relaxing it with the learned potential PET-OMat"}, "ground_state": {"method": "r²SCAN", "program": "dft", "energy_above_hull_meV_per_atom": 27, "magnetic_order": "antiferromagnetic", "kind_of_order_is_decided_in_this_method": false}, "notes_on_the_results": {"notes": ["By Löwdin's projections, Al's p orbital along the axis of Vzz holds 0.71 electrons, and the two across it 0.79 each on average. These counts move charge from anions to cations, so they compare only between sites with like neighbours, and to about 0.03 electron. In our tests an imbalance of under 0.2 electron followed the gradient poorly.", "At Cr, Fe, B1 and B2, a coarser mesh of k-points may change the gradient by up to a quarter, or by 0.04 × 10²¹ V/m² where it is small.", "The gradients are those of the magnetic state, whose order, uneven filling of the orbitals or slight distortion can give a site a gradient or an asymmetry that the structure's symmetry forbids. Where it makes a site's atoms differ, the largest is given. Vzz runs from −1.19 to −1.13 at Al, from −0.44 to −0.41 at B1 and from −0.17 to +0.23 at B2. An NQR line leaves out the hyperfine field of that order, which would split it.", "Where the asymmetry is near 1, Vzz's sign and axis say little.", "The remaining notes are on the crystal's structure and ground state.", "The magnetic order is undecided, since the lowest states are too close to rank with confidence.", "In its magnetic order, a distortion shifts atoms by up to 0.04 Å, which is averaged out in the structure that is given."]}, "run_times": {"this_property": ["r²SCAN single point with electric field gradients, 2 runs (32 atoms, spin-polarised): 41 s (198 k-points) and 70 s (390 k-points) on 16 vCPUs (AMD EPYC).", "r²SCAN single point (32 atoms, 360 k-points, spin-polarised): 72 s on 16 vCPUs (AMD EPYC).", "Together these used 49 vCPU-minutes."]}}